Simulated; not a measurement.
{"formula": "Fe8Al", "space_group": "I4/mmm", "property": "relaxed structure and formation energy", "method": {"name": "r²SCAN", "program": "dft", "known_error": "On magnetic metals in our tests, it missed measured formation enthalpies by 0.08 eV per atom and volumes by 2% on average."}, "notes": ["A learned potential took the relaxation's first steps, and DFT finished it. No distortion of lower symmetry was looked for, except any that an order of spins or orbitals brings, so the crystal may be unstable against one.", "The hull is built from a list of measured and predicted phases of these elements, in the same method. Most of those were relaxed by a learned potential and then loosely by DFT, which in a few left the potential's cell as it was.", "In our tests the cohesive energies of 22 transition metals missed by 0.4 eV per atom on average, and a compound carries its elements' errors in proportion.", "The states at the Fermi level are averaged over about 0.1 eV.", "A label such as Fe1 counts that element's sites, in the structure's order.", "The formation energy is relative to ferromagnetic bcc Fe and fcc Al.", "Our list of phases has no other structure of this formula, so none was compared.", "r²SCAN puts the magnetic metals Cr, Fe and Co too low in energy beside many of their compounds, so one that has been made can seem unstable, most of all where that element is among its competing phases. In our tests, the formation energies of CoSb, Co₂P, Zr₂Co, HfCo₂, FeGe, FeSi and Cr₃Si lay about 0.1 to 0.2 eV per atom above measured ones, but those of Pt's alloys with Cr or Fe (CrPt₃, FePt, FePt₃ and Fe₃Pt) lay about as far below.", "r²SCAN can give a metal moments that are too large, or that the real one lacks, and can choose the wrong order."], "values": {"formation_energy_eV_per_atom": -0.064, "energy_above_hull_meV_per_atom": 28, "cohesive_energy_eV_per_atom": 4.61, "band_gap_eV": 0.0, "states_at_fermi_level_per_eV_per_atom": 0.62, "unenhanced_sommerfeld_coefficient_mJ_per_K2_per_mol_of_atoms": 1.45, "density_g_per_cm3": 7.32, "volume_Å3_per_atom": 11.94, "magnetic_order": "ferromagnetic", "kind_of_order_is_decided_in_this_method": true, "net_moment_μB_per_formula_unit": 20.61, "dimensions_of_bonding": 3, "is_polar": false, "nearest_neighbours_Å": {"Fe–Fe": 2.42, "Fe–Al": 2.53}, "neighbours": {"Fe1": "12 Fe (6 at 2.42 to 2.49 and 6 at 2.81 to 2.95 Å) and 2 Al at 2.53 Å", "Fe2": "11 Fe (8 at 2.49 to 2.50 and 3 at 2.81 to 2.85 Å) and 1 Al at 2.84 Å", "Al": "12 Fe (8 at 2.53 and 4 at 2.84 Å) and 2 Al at 2.95 Å"}, "lowest_mixture_of_other_formulas": [{"formula": "Fe5Al", "space_group": "C2/m", "share_of_atoms": 0.667, "formation_energy_eV_per_atom": -0.138, "structure_is_by_analogy": true}, {"formula": "Fe", "share_of_atoms": 0.333}], "energy_above_that_mixture_meV_per_atom": 28}, "structure": {"cell": {"a": 8.53, "c": 2.953}, "sites": [["Fe", "8h", 0.3297, 0.3297, 0], ["Fe", "8i", 0.3329, 0, 0], ["Al", "2a", 0, 0, 0]], "relaxed_in": "r²SCAN", "before_relaxation": {"source": "a calculated one from the Alexandria database", "space_group": "I4/mmm", "cell": {"a": 8.563, "c": 2.83}, "sites": [["Fe", "8h", 0.3295, 0.3295, 0], ["Fe", "8i", 0.3317, 0, 0], ["Al", "2a", 0, 0, 0]]}}, "notes_on_the_results": {"notes": ["The relaxed crystal is itself among the listed phases, one from Alexandria."]}, "run_times": {"relaxation_and_ground_state": ["r²SCAN single point, 6 runs (9 atoms): from 14 s (648 k-points, light settings) to 68 s (648 k-points, spin-polarised, light settings) on 4 vCPUs (Intel Xeon), summing to 5.0 min.", "r²SCAN single point, 12 runs (spin-polarised): from 17 s (18 atoms, 324 k-points, light settings) to 6.1 min (18 atoms, 432 k-points) on 16 vCPUs (Intel Xeon), summing to 24 min.", "r²SCAN relaxation, 6 runs (spin-polarised): from 52 s (9 atoms, 768 k-points, 4 steps) to 11 min (36 atoms, 100 k-points, 7 steps) on 16 vCPUs (Intel Xeon), summing to 24 min.", "r²SCAN single point with band energies (9 atoms, 768 k-points, bands at 229 k-points, spin-polarised): 32 s on 16 vCPUs (Intel Xeon).", "Together these used 13 vCPU-hours."]}}